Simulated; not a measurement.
{"formula": "PdAu6Zn2", "space_group": "C2/m", "property": "band gap", "method": {"name": "HSE06, without phonons or spin–orbit coupling", "program": "dft", "known_error": "In our tests HSE06 closed several narrow gaps, of up to 0.3 eV, and an optical one of 0.75 eV. A zero can also be false where the real crystal has a lower symmetry."}, "structure": {"cell": {"a": 12.686, "b": 3.706, "c": 6.564, "beta": 106.06}, "sites": [["Pd", "2a", 0, 0, 0], ["Au", "4i", 0.1007, 0, 0.6533], ["Au", "4i", 0.2106, 0, 0.333], ["Au", "4i", 0.3346, 0, 0.006], ["Zn", "4i", 0.4487, 0, 0.6922]], "relaxed_in": "r²SCAN", "starting_structure": "a calculated one from the Alexandria database"}, "values": {"band_gap_eV": 0.0, "band_gap_with_spin_orbit_eV": null}, "ground_state": {"method": "r²SCAN", "program": "dft", "energy_above_hull_meV_per_atom": 21, "band_gap_eV": 0.0, "band_gap_with_spin_orbit_eV": 0.0, "magnetic_order": "none"}, "notes_on_the_results": {"notes": ["HSE06 with spin–orbit coupling wasn't run, since so plain a metal would have no gap with it either."]}, "run_times": {"this_property": ["HSE06 single point with band energies (9 atoms, 108 k-points, bands at 8 k-points): 25 s on 16 vCPUs (AMD EPYC)."]}}